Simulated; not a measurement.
{"defect": "a dangling bond on Si, backed by three C", "passivant": "H", "place": "0.3 Å into the 4H-SiC from interface 1, 4H-SiC(1-100) under SiO₂", "stack": "SiO₂ on 4H-SiC(1-100)", "series": ["one dangling bond's passivants (at H162, a dangling bond on Si, backed by three C) in a stack of SiO₂ on 4H-SiC(1-100), by the passivant", "H on the dangling bonds in a stack of SiO₂ on 4H-SiC(1-100)"], "model": "The clean cell has 265 atoms and is 12.3 × 10.1 Å in the plane. It repeats 13 Å of 4H-SiC and 12 Å of amorphous SiO₂, with no vacuum. In the plane the 4H-SiC has r²SCAN's lattice constant (a = 3.078 Å). The film is one small, fully bonded network of about 2.2 g/cm³, which stands in for the glass. Interface 1 has seven Si–O, four C–Si and three C–O bonds to the film. Interface 2 has seven Si–O, five C–Si and two C–O bonds to the film. The cell is one of 48 networks that were annealed by switching bonds under a model of springs, with four H atoms on chosen sorts of site. The learned potential PET-MAD relaxed the lowest, and r²SCAN chose among eight for a low energy, a clean gap, a small field in the channel and a usual density. The cell was aged until 47 anneals and pushes with PET-MAD proposed nothing that r²SCAN put 0.01 eV lower. r²SCAN then relaxed its atoms and its period. A real interface has many local structures, and this is only one.", "method": "Plane-wave PAW DFT in our DFT code, with waves that fade out about a cutoff of 510 eV and end at 561, the one k-point (¼, ¼, ¼) and 0.01 eV of Gaussian smearing. The meta-GGA r²SCAN and the screened hybrid HSE06 each relaxed all the atoms, at a fixed lattice. The learned potential PET-MAD, which knows no charge, relaxed 12 starts of the bare defect and 13 with the passivant, and proposed their forms. Rough neutral single points, and then the relaxed states' orbitals, suggested which charges could be stable with the Fermi level between about -1.6 and 4.7 eV on HSE06's scale below. No charge past ±4 was tried, nor past ±2 in a cell that differs from the clean one only by an O atom or an added H. r²SCAN relaxed the likeliest forms, and any that were built by rule, with the charge +1, 0 or −1 when bare and 0 with the passivant. In each charge that the passivated one held, it also relaxed any new form among the lowest two that another learned potential found from those forms and 32 or more distortions. HSE06 relaxed the lowest of them, and further starts. Each charge's lowest state was then solved again with a free spin and a search for lower electronic states. A charge counts only if it stays at the defect, and its periodic images are removed by this study's own solution of Komsa and Pasquarello's model for layered dielectrics. The single points are only of the charges that HSE06 holds. So small a cell can't show a shallow level. A layer's band edges are calculated apart, in the same functional on a k-mesh, and lined up by the potential at its inner atoms. They are the bulk material's, and lack a thin layer's confinement, though a monolayer's are those of the lone sheet. A crystal's have r²SCAN's shift from spin–orbit coupling, which nothing else has, and a glass's lie in the tails of its bands. No energy has vibrations or temperature.", "known_errors": "Against 10 measured activation energies of H₂'s reaction with dangling bonds and of the H's loss, with zero-point terms, HSE06 was 0.35 eV off on average (16% of their size). That missed our marks, but beat predicting no change between like cases. The others' mean misses were: HISS 0.36 eV (17%), r²SCAN 0.39 eV (18%). At the Si and Ge of a channel, its barriers counted from H₂ in the gas were on average 0.33 eV too low (21%), and its energies to free an H atom 0.48 eV too high (18%). Some of the measured barriers count from H₂ dissolved in the oxide, which could move that first error by 0.1 eV (6%) either way. Those are all in Si, SiGe, SiC or SiO₂, and no other material's, passivant's or step's energy was checked. r²SCAN's anharmonic X–H stretches were on average 2.6% from 12 measured ones, some of them on free surfaces. That failed our check, as it did no better between like cases than predicting no change. Against 10 measured levels of dangling bonds at Si and SiC under SiO₂, HSE06 was 0.58 eV off on average (28% of the gap). That failed our check, as it did no better between like cases than predicting no change. On Si its +1/0 levels were on average 0.31 eV too low (28%), and its 0/−1 levels 0.13 eV too high (12%). On SiC those of a C adatom over a second-layer C, which may not be the measured centre, were 2.01 eV too high (62%). On the hollow site, which was tried afterwards, its +1/0 level was 0.43 eV too low (13%), and its 0/−1 level 0.92 eV too high (28%). Against 46 measured levels of main-group defects in bulk crystals, placed in the middle of such stacks' channels, HSE06 gave a value for 43, and was 0.13 eV off on average (7% of the gap). That missed our marks, but beat predicting no change between like cases. Against 24 measured levels of transition metals placed likewise, HSE06 was 0.18 eV off on average (13% of the gap). That passed our check. Against 9 measured levels in insulators, which are less surely assigned, HSE06 gave a value for 7, and was 0.54 eV off on average (8% of the insulator's calculated gap), mostly too low. That missed our marks, but beat predicting no change between like cases. Against 36 measured valence offsets at insulators, HSE06 was 0.73 eV off on average (36% of their size), mostly too low. That missed our marks, but beat predicting no change between like cases. HSE06's isotropic hyperfine couplings were a median of 22% from 9 measured ones. That missed our marks, but beat predicting no change between like cases. A 4×4 k-mesh moved r²SCAN's formation energies of seven defects by up to 0.03 eV (about 1%) in a stack on Si that is 12 Å wide, and a Si vacancy's by 0.18 eV (about 5%) in one of 11 Å. The search for forms had one round unless the method says two, and it can miss a lower one, above all in a glass. After one round, a harder search put some charge over 0.1 eV lower in r²SCAN in 18 of 70 random defects, by 0.55 eV on average (19% of those formation energies) and up to 1.3. After two, a third round did so in 8 of 50 others, by 0.47 eV on average (23% of those formation energies) and up to 1.0. A state with fewer than two unpaired electrons had our DFT code's light search for lower electronic states, and its standard one lowered none of 180 such states. In 139 defects, VASP's r²SCAN levels on the same structures differed by 0.02 eV on average (0.8% of the first layer's HSE06 gap). In 73 cases drawn at random, a wider search from another seed found a passivated form over 0.1 eV lower in r²SCAN for 21, by up to 3.44 eV (74% of its binding energy). In 69 cases, VASP's r²SCAN binding energy on the same structures differed by 0.03 eV on average (0.5%).", "notes": ["The passivated site is the clean stack's own, which was built round this H.", "In each charge the search preferred forms in which the passivant stays as a cap on that atom. One with other bonds can be lower.", "The lone interstitial: In HSE06's charge +1 it brings the new bonds C108–H266 and Si131–H266. In HSE06's charge −1 it brings the new bonds Si66–H266, Si99–H266 and Si100–H266.", "With the passivant: No other charge was run, as no form had an orbital at the defect that could take one in that range. This cell can't show a shallow level.", "With the passivant: The defect may have further levels in its own layer's wider gap, since a charge whose orbital lies in the bands of 4H-SiC can't be kept on it here.", "The interstitial H that some binding energies count from isn't at the named place in every charge. In HSE06 its charge −1 lies 5.5 Å into the 4H-SiC."], "conventions": "Edges, levels and orbitals count from each functional's own valence edge of 4H-SiC, where that layer comes nearest to the bare defect, though a lone interstitial inside that layer counts from the edge at its own place. A built-in field makes that edge vary with depth, which moves any energy that changes the charge. A binding energy is what it takes to remove the passivant, and a reaction energy is negative where passivation gives energy off. An energy at an edge or at mid-gap has the Fermi level there in 4H-SiC, and each defect in its lowest held charge. Atoms keep their numbers in the clean stack, added ones follow those, and z runs across the layers. Each near atom is at its periodic image nearest the defect, so a bond may cross the cell's edge. An IAO charge is an atom's charge in our DFT code's intrinsic atomic orbitals.", "band_edges_eV": {"HSE06": {"4H-SiC": {"valence": 0.0, "conduction": 3.13}, "amorphous SiO₂": {"valence": -2.15, "conduction": 5.32}}, "HISS": {"4H-SiC": {"valence": 0.0, "conduction": 3.67}, "amorphous SiO₂": {"valence": -2.48, "conduction": 6.06}}, "TASK": {"4H-SiC": {"valence": 0.0, "conduction": 2.96}, "amorphous SiO₂": {"valence": -1.96, "conduction": 6.54}}, "r²SCAN": {"4H-SiC": {"valence": 0.0, "conduction": 2.6}, "amorphous SiO₂": {"valence": -1.72, "conduction": 4.64}}, "G₀W₀ from HSE06, in the bulk crystal, on HSE06's scale, with no like correction to the defect's levels": {"known_error": "G₀W₀'s edges aren't shown to be better than the hybrids'. It has no vertex terms or vibrations, its gap of Si is 1.41 eV, or 26% over the 1.12 measured at room temperature, and a start from r²SCAN made seven crystals' gaps 6 to 15% narrower.", "4H-SiC": {"valence": -0.68, "conduction": 3.01}}}, "binding_energy_eV": {"against a free H atom": {"with both in charge 0": {"HSE06": 3.86, "HISS": 3.92, "r²SCAN": 3.89}, "at the valence edge": {"HSE06": 2.28, "HISS": 2.06, "r²SCAN": 2.8}, "at mid-gap": {"HSE06": 3.85, "HISS": 3.9, "r²SCAN": 3.89}, "at the conduction edge": {"HSE06": 3.67, "HISS": 3.69, "r²SCAN": 3.83}}, "against interstitial H, as found at one place 2.9 Å into the 4H-SiC": {"at the valence edge, where HSE06 gives that the charge +1": {"HSE06": 0.43, "r²SCAN": 1.22}, "at mid-gap, where HSE06 gives that the charge +1": {"HSE06": 3.56, "r²SCAN": 3.61}, "at the conduction edge, where HSE06 gives that the charge −1": {"HSE06": 2.48, "r²SCAN": 2.7}}}, "reaction_energy_at_mid-gap_eV": {"exchanging atoms with H₂ molecules": {"HSE06": -1.58, "HISS": -1.64, "r²SCAN": -1.56}}, "effect on the gap of 4H-SiC": {"bare, it has a deep level in the gap; with the passivant, it is neutral across the gap": ["HSE06", "HISS", "r²SCAN"]}, "lowest_held_charges_as_the_Fermi_level_rises_through_that_gap": {"bare": {"HSE06": ["+1", "0", "−1"], "HISS": ["+1", "0", "−1"], "TASK": ["+1", "0", "−1"], "r²SCAN": ["+1", "0", "−1"]}, "passivated": {"HSE06": ["0"], "HISS": ["0"], "r²SCAN": ["0"]}}, "charge_transition_levels_eV": {"bare": {"+1/0": {"HSE06": 1.57, "HISS": 1.86, "TASK": 1.24, "r²SCAN": 1.09}, "0/−1": {"HSE06": 2.95, "HISS": 3.44, "TASK": 2.79, "r²SCAN": 2.54}}, "passivated": "No deep level was found."}, "agreement_of_the_functionals": {"spread_of_the_binding_energy_at_mid-gap": "0.05 eV, or 1% of HSE06's binding energy", "all_give_the_reaction_with_the_elements_one_sign": true, "all_give_one_effect_on_the_gap": true}, "bare_at_mid-gap_in_HSE06": [{"charge": "+1", "net_spin_moment_mu_B": 0, "atoms": [{"atom": "Si154", "bonds_angstrom": {"C147": 1.799, "C148": 1.799, "C156": 1.805}, "bond_angles_degrees": [117.5, 117.6, 117.9], "iao_charge": 1.21, "iao_charge_in_the_clean_stack": 0.92}], "largest_move_of_a_host_atom_angstrom": {"within 5 Å": 0.34, "beyond": 0.04}, "localised_orbitals": [{"eV": 2.15, "spin": "both", "filling": 0.0, "share_on_the_near_atoms": 0.8, "largest_shares": {"Si154": 0.41}}], "included_correction_for_periodic_images_eV": 0.12}], "passivated_in_HSE06": [{"charge": "0", "net_spin_moment_mu_B": 0, "atoms": [{"atom": "Si154", "bonds_angstrom": {"H162": 1.476, "C147": 1.881, "C148": 1.882, "C156": 1.892}, "bond_angles_degrees": [109.1, 109.2, 109.3, 109.6, 109.7, 109.8], "iao_charge": 0.92, "iao_charge_in_the_clean_stack": 0.92}, {"atom": "H162", "bonds_angstrom": {"Si154": 1.476}, "iao_charge": -0.1, "iao_charge_in_the_clean_stack": -0.1}], "distances_across_the_defect_angstrom": {"Si154–H162": 1.48}, "largest_move_of_a_host_atom_angstrom": {"within 5 Å": 0.0, "beyond": 0.0}, "included_correction_for_periodic_images_eV": 0.0, "near_atoms_angstrom": {"H162": [0.02, -0.23, 0.7], "Si154": [-0.02, 0.23, -0.7], "C148": [1.53, -0.38, -1.59], "C147": [-1.54, -0.49, -1.56], "C156": [-0.1, 2.11, -0.76], "O257": [-2.88, -0.34, 0.87], "Si180": [-0.85, 2.8, 0.77], "O211": [-0.42, 2.11, 2.14], "O254": [1.77, -2.55, 0.11], "Si153": [-3.04, 0.17, -0.66], "Si157": [3.04, 0.28, -0.68], "O246": [3.0, -0.32, 0.83], "Si146": [1.56, -2.25, -1.52], "Si145": [-1.5, -2.36, -1.58], "Si142": [1.46, 2.7, -1.64], "Si141": [-1.58, 2.72, -1.74], "Si122": [-1.55, 0.17, -3.34], "Si125": [1.52, 0.21, -3.36], "O238": [0.02, -1.03, 3.74]}}], "hydrogen's_vibrations_in_r²SCAN": {"charge": "0", "stretches_with_only_that_bond's_atoms_moving_per_cm": [{"bond": "Si154–H162", "length_angstrom": 1.478, "with_H": {"harmonic": 2248, "anharmonic_fundamental": 2183}, "with_D": {"harmonic": 1618, "anharmonic_fundamental": 1584}}], "harmonic_modes_of_its_H_with_all_other_atoms_held_per_cm": [781, 807, 2214], "their_zero_point_energy_eV": {"H": 0.236, "D": 0.167}}, "run_times": ["r²SCAN relaxation in our DFT code, 23 runs (264 to 266 atoms): 36 to 591 s each on 16 vCPUs (AMD EPYC, AMD EPYC 9755, Intel Xeon, Intel Xeon 6975P-C).", "search of the defect's forms with the learned potential PET-MAD, 4 runs (264 to 266 atoms): 303 to 631 s each on 16 vCPUs (AMD EPYC, Intel Xeon).", "r²SCAN single point with a search for lower states in our DFT code, 8 runs (264 to 266 atoms): 82 to 353 s each on 16 vCPUs (AMD EPYC, Intel Xeon).", "r²SCAN rough single points on the proposed forms in our DFT code, 10 runs (264 to 266 atoms): 44 to 197 s each on 16 vCPUs (AMD EPYC, Intel Xeon).", "HSE06 relaxation in our DFT code, 4 runs (265 to 266 atoms): 244 to 1,185 s each on 16 vCPUs (AMD EPYC, Intel Xeon).", "HSE06 single point with a search for lower states in our DFT code, 5 runs (264 to 265 atoms): 26 to 42 s each on one H200.", "HSE06 relaxation in our DFT code, 4 runs (264 to 265 atoms): 11 to 25 s each on one H200.", "HISS single point with a search for lower states in our DFT code, 4 runs (264 to 265 atoms): 42 to 70 s each on one H200.", "HISS single point with a search for lower states in our DFT code (265 atoms): 60 s on one H100.", "TASK single point with a search for lower states in our DFT code, 4 runs (264 to 265 atoms): 78 to 128 s each on 16 vCPUs (AMD EPYC).", "relaxations with a learned potential, and not DFT, 7 runs (265 to 266 atoms): 5 to 14 s each on one shared H100.", "r²SCAN displacements of hydrogen in our DFT code (265 atoms): 207 s on 16 vCPUs (AMD EPYC).", "HSE06 single point with a search for lower states in our DFT code, 3 runs (266 atoms): 757 to 1,339 s each on 32 vCPUs (AMD EPYC 9755, Intel Xeon)."]}